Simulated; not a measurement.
{"formula": "Ti4Rh3Pt2", "space_group": "C2/m", "property": "electric field gradients and quadrupole couplings", "method": {"name": "r²SCAN", "program": "dft", "known_error": "These runs use's own PAW data, which differ from the ground state's."}, "notes": ["The gradients are for atoms at rest. Vzz is the tensor's principal value of largest size. A coupling is the size of eQVzz/h, for the isotope's tabulated quadrupole moment Q (Stone, IAEA, INDC(NDS)-0833, 2021). A site's number counts its element's sites in the structure's order.", "Spin–orbit coupling is left out, which can move the gradients at and beside Pt. In our tests it moved some heavy elements' by next to nothing, and Bi's in Bi₂Se₃ by over half.", "We haven't compared a gradient at Pt with measurement, so the known error doesn't cover it."], "structure": {"cell": {"a": 8.345, "b": 4.033, "c": 8.207, "beta": 100.9}, "sites": [["Ti", "4i", 0.0293, 0, 0.3458], ["Ti", "4i", 0.3448, 0, 0.1207], ["Rh", "2a", 0, 0, 0], ["Rh", "4i", 0.3406, 0, 0.4221], ["Pt", "4i", 0.3253, 0, 0.791]], "relaxed_in": "r²SCAN", "starting_structure": "a calculated one from the Alexandria database"}, "values": {"sites": {"Ti1": {"Vzz_1e21_V_per_m2": 1.92, "asymmetry": 0.5, "isotope": "49Ti", "quadrupole_coupling_size_MHz": 11.5, "highest_NQR_line_MHz": 2.4}, "Ti2": {"Vzz_1e21_V_per_m2": -3.02, "asymmetry": 0.21, "isotope": "49Ti", "quadrupole_coupling_size_MHz": 18.0, "highest_NQR_line_MHz": 3.85}, "Rh1": {"Vzz_1e21_V_per_m2": -3.84, "asymmetry": 0.43}, "Rh2": {"Vzz_1e21_V_per_m2": 6.55, "asymmetry": 0.22}, "Pt": {"Vzz_1e21_V_per_m2": 19.9, "asymmetry": 0.18, "Vzz_axis": "at 50° to its shortest bond (to Ti)"}}}, "ground_state": {"method": "r²SCAN", "program": "dft", "energy_above_hull_meV_per_atom": 85, "magnetic_order": "none"}, "notes_on_the_results": {"notes": ["By Löwdin's projections in the DFT code, Pt's d orbitals hold 8.91 electrons, and dxy + dx²−y² − (dxz + dyz)/2 − dz² is −0.03, with z along the axis of Vzz. These counts move charge from anions to cations, so they compare only between sites with like neighbours, and to about 0.03 electron. A positive imbalance makes Vzz more positive, but uneven p orbitals, which aren't counted, often outweigh it.", "The gradient at Pt is what is left of large parts that cancel.", "At Ti1, Ti2, Rh1 and Rh2, a coarser mesh of k-points may change the gradient by up to a quarter, or by 0.04 × 10²¹ V/m² where it is small."]}, "run_times": {"this_property": ["r²SCAN single point with electric field gradients (9 atoms, 2,880 k-points): 28 s on 16 vCPUs (Intel Xeon).", "r²SCAN single point with electric field gradients on a coarser k-mesh as a check (9 atoms, 1,440 k-points): 2.9 min on 4 vCPUs (Intel Xeon).", "r²SCAN single point (9 atoms, 648 k-points): 14 s on 16 vCPUs (AMD EPYC).", "Together these used 23 vCPU-minutes."]}}